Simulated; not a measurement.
{"formula": "Y6RhS5", "space_group": "C2/m", "property": "relaxed structure and formation energy", "method": {"name": "r²SCAN", "program": "dft", "known_error": "On compounds other than oxides and halides in our tests, it missed measured formation enthalpies by 0.06 eV per atom and volumes by 1.6% on average. Its competing phases and elements may have used one too. Put on one zero, their energies agreed within 0.13 meV per atom in nine of ten, but about one magnetic run in fifty ended in another state."}, "notes": ["A learned potential took the relaxation's first steps, and DFT finished it. No distortion of lower symmetry was looked for, except any that an order of spins or orbitals brings, so the crystal may be unstable against one.", "The hull is built from a list of measured and predicted phases of these elements, in the same method. Most of those were relaxed by a learned potential and then loosely by DFT, which in a few left the potential's cell as it was.", "In our tests the cohesive energies of 22 transition metals missed by 0.4 eV per atom on average, and a compound carries its elements' errors in proportion.", "The states at the Fermi level are averaged over about 0.1 eV.", "A label such as Y1 counts that element's sites, in the structure's order.", "The formation energy is relative to hcp Y (ferromagnetic in r²SCAN, unlike the real metal; the moments lower that metal by about 40 meV per Y atom), fcc Rh and orthorhombic S₈.", "Our list of phases has no other structure of this formula, so none was compared."], "structure": {"cell": {"a": 6.842, "b": 11.862, "c": 6.817, "beta": 109.58}, "sites": [["Y", "4i", 0.2453, 0, 0.7532], ["Y", "8j", 0.2446, 0.164, 0.2441], ["Rh", "2a", 0, 0, 0], ["S", "2d", 0, 0.5, 0.5], ["S", "4g", 0, 0.3341, 0], ["S", "4h", 0, 0.1717, 0.5]], "relaxed_in": "r²SCAN", "before_relaxation": {"source": "a calculated one from the Alexandria database", "space_group": "C2/m", "cell": {"a": 6.864, "b": 11.867, "c": 6.83, "beta": 109.59}, "sites": [["Y", "4i", 0.2481, 0, 0.7505], ["Y", "8j", 0.2467, 0.1653, 0.2458], ["Rh", "2a", 0, 0, 0], ["S", "2d", 0, 0.5, 0.5], ["S", "4g", 0, 0.3339, 0], ["S", "4h", 0, 0.1708, 0.5]]}}, "values": {"formation_energy_eV_per_atom": -2.027, "energy_above_hull_meV_per_atom": 5, "cohesive_energy_eV_per_atom": 5.77, "band_gap_eV": 0.0, "states_at_fermi_level_per_eV_per_atom": 0.54, "unenhanced_sommerfeld_coefficient_mJ_per_K2_per_mol_of_atoms": 1.28, "density_g_per_cm3": 5.08, "volume_Å3_per_atom": 21.72, "magnetic_order": "none", "dimensions_of_bonding": 3, "is_polar": false, "nearest_neighbours_Å": {"Y–Rh": 2.74, "Y–S": 2.79}, "neighbours": {"Y1": "1 Rh at 2.75 Å and 5 S (2 at 2.79 and 3 at 2.83 Å)", "Y2": "1 Rh at 2.74 Å and 5 S (2 at 2.79 and 3 at 2.80 Å)", "Rh": "6 Y (4 at 2.74 and 2 at 2.75 Å) [octahedron]", "S1": "6 Y (4 at 2.80 and 2 at 2.83 Å)", "S2": "6 Y at 2.79 Å", "S3": "6 Y (4 at 2.80 and 2 at 2.83 Å)"}, "shortest_distances_of_other_pairs_Å": {"Y–Y": 3.85}, "lowest_mixture_of_other_formulas": [{"formula": "YS", "space_group": "Fm-3m", "share_of_atoms": 0.833, "formation_energy_eV_per_atom": -2.264, "structure_is_from": "the Materials Project"}, {"formula": "YRh", "space_group": "Pm-3m", "share_of_atoms": 0.167, "formation_energy_eV_per_atom": -0.874, "structure_is_from": "the Materials Project"}], "energy_above_that_mixture_meV_per_atom": 5}, "notes_on_the_results": {"notes": ["Through its 5 S, each Y shares edges with 8 Y, and corners with 9 Y (Y–S–Y 87 to 180°). That count leaves out Rh.", "The relaxed crystal is itself among the listed phases, one from Alexandria.", "No lower state came from starting with parallel or opposed spins. The first, coarse run had moments, which died in the relaxation."]}, "run_times": {"relaxation_and_ground_state": ["The learned potential PET-MAD, first guess at the structure, which DFT may not use (12 atoms): 26 s on 4 vCPUs (AMD EPYC).", "r²SCAN single point, 3 runs (12 atoms): from 11 s (150 k-points, light settings) to 38 s (36 k-points, spin-polarised) on 4 vCPUs (AMD EPYC), summing to 66 s.", "r²SCAN single point, 9 runs: from 11 s (12 atoms, 5×5×5 k-mesh, spin-polarised, light settings) to 35 s (24 atoms, 75 k-points, spin-polarised, light settings) on 16 vCPUs (AMD EPYC), summing to 2.6 min.", "r²SCAN relaxation, 2 runs (12 atoms, 160 k-points, spin-polarised, 5 steps): 35 to 38 s each on 16 vCPUs (AMD EPYC).", "r²SCAN single point with band energies (12 atoms, 192 k-points, bands at 269 k-points): 18 s on 16 vCPUs (AMD EPYC).", "Together these used 73 vCPU-minutes."]}}